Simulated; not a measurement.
{"formula": "Sb2Te2Se", "space_group": "R-3m", "property": "point defect", "of": {"defect": "Te on Sb's site"}, "method": {"name": "HSE06 supercell at one k-point, with the atoms held where r²SCAN+rVV10 left them after a search in PBEsol, and corrected for its size", "program": "VASP 6.6.1, with our DFT code for the band gap and the permittivities, our DFT code for the step to the valence-band top, and pydefect 0.10.1 for the correction", "known_error": "This sort of defect wasn't checked systematically, but donors' levels deeper than 0.1 eV were 0.3 eV from measured ones on average, and anion vacancies' 0.5 eV. Any check of this hybrid's levels against measurement, here or in the notes, used r²SCAN's step from the supercell's highest filled level to the valence-band top. None was repeated with the hybrid's own step, which is used here. That step is calculated in our DFT code, and is taken to be the same in VASP."}, "notes": ["Only the nearest neighbours are listed, so longer bonds may be left out.", "The remaining notes are on the crystal's structure and ground state.", "The ground state's two gaps alone don't show whether spin–orbit coupling has inverted the bands.", "Without spin–orbit coupling, a narrow gap in r²SCAN+rVV10 of a compound of Sb, Te, Hg or Tl can be too wide as well as too narrow.", "With spin–orbit coupling a gap in r²SCAN+rVV10 is usually too narrow, unless the bands are inverted, so it needn't be nearer the real one than the gap without."], "caution": "Some of these results are doubtful; see the notes after them.", "structure": {"cell": {"a": 4.199, "c": 30.499}, "sites": [["Sb", "6c", 0, 0, 0.3919], ["Te", "6c", 0, 0, 0.218], ["Se", "3a", 0, 0, 0]], "relaxed_in": "r²SCAN+rVV10", "starting_structure": "a measured one from the Crystallography Open Database"}, "values": {"host_band_gap_eV": 0.35, "stable_charges": [1, -1], "further_charges_may_be_stable": true, "transition_levels": [{"charges": "+1/-1", "above_valence_band_eV": 0.25, "below_conduction_band_eV": 0.1}]}, "ground_state": {"method": "r²SCAN+rVV10", "program": "our DFT code", "energy_above_hull_meV_per_atom": 0, "magnetic_order": "none"}, "notes_on_the_results": {"notes": ["Charges from +1 to −1 were calculated, in a supercell of 50 atoms whose images lie 11.1 Å apart. There, at one mean-value k-point, away from Γ, VASP relaxed ten defect structures with PBEsol, and then, with r²SCAN+rVV10, the best at each charge that the defect held. A relaxation stops, often at its first step in the second functional, once it is predicted to gain under 4 meV more in the first or 8 meV in the second, and that gain is counted. One that runs out of steps may have up to 50 meV left. The size correction (after Kumagai and Oba) uses a static permittivity of 20 to 151 by axis, from our DFT code's perturbation theory with r²SCAN. That functional gives this crystal a direct gap of only 0.21 eV, so the permittivity is a rough one, from a coarse k-mesh that avoids the points of high symmetry.", "VASP then ran HSE06 on three of the defect's structures and on the perfect cell, with the atoms held. Those are the states that were stable in r²SCAN or might become so, and the hybrid hasn't tested any other charge. The valence-band top is the perfect cell's highest level, moved by HSE06's own step from its k-point to the true top, and the gap of 0.3 eV is HSE06's by our DFT code. These values leave out spin–orbit coupling, which narrows the ground state's gap by 0.11 eV. The step from the perfect cell's highest filled level to the valence-band top is 0.38 eV, by two HSE06 runs in our DFT code on r²SCAN+rVV10's structures: the perfect supercell at its one k-point, and the crystal's own cell on a k-mesh. Having only one k-point shifts that level, usually downwards through the exact exchange, and counting the step from it cancels that error.", "As the Fermi level rises through the gap, the defect's charge goes from +1 to −1. (+1/−1) lies 0.25 eV above the valence-band top and 0.10 eV below the conduction-band bottom. It takes more than one electron at once, but there the charge 0 lies 0.06 eV higher, so near that a negative U isn't shown.", "Counting from the valence-band top, the study from r²SCAN+rVV10's energies, in the same gap, has (+1/−1) at 0.29 eV.", "At a charge of +1, it has 3 Te at 2.95 to 3.00 Å and 3 Se at 2.99 Å, where Sb had 3 Te at 2.98 Å and 3 Se at 3.01 Å. At a charge of −1, it has 2 Te at 2.85 to 2.92 Å and 3 Se at 3.01 to 3.23 Å, where Sb had 3 Te at 2.98 Å and 3 Se at 3.01 Å.", "The level (+1/−1) lies so near the conduction-band bottom that the charge −1 may not be stable.", "The remaining notes are on the crystal's structure and ground state.", "Learned potentials relaxed some other structures of this formula and put them higher, and DFT didn't calculate them, so one may still be lower."]}, "run_times": {"this_property": ["Our DFT code, r²SCAN single point, 2 runs (5 atoms): 6 s (100 k-points) and 8 s (338 k-points) on 4 vCPUs (AMD EPYC).", "Our DFT code, r²SCAN single point with band energies, 4 runs (5 atoms): from 3 s (121 k-points, bands at 4 k-points) to 10 s (169 k-points, bands at 88 k-points) on 4 vCPUs (AMD EPYC), summing to 22 s.", "Our DFT code, HSE06 single point with band energies, 4 runs (5 atoms, 100 k-points): from 37 s (bands at 3 k-points) to 56 s (bands at 4 k-points) on 16 vCPUs (AMD EPYC), summing to 3.1 min.", "Our DFT code, r²SCAN DFPT permittivity and Born charges with their ground state (5 atoms, 64 k-points): 3.5 min on 4 vCPUs (AMD EPYC).", "Our DFT code, r²SCAN DFPT Γ-point phonons with their ground state (5 atoms, 64 k-points): 4.2 min on 4 vCPUs (AMD EPYC).", "pydefect, finite-size charge corrections, 11 runs: 2 to 3 s each on 4 vCPUs, summing to 26 s.", "Our DFT code, HSE06 single point of the perfect supercell for the step to the valence-band top (50 atoms, 1 k-point): 20 s on 16 vCPUs (Intel Xeon).", "Our DFT code, HSE06 single point with band edges for the step to the valence-band top (5 atoms, 147 k-points): 10 s on 16 vCPUs (Intel Xeon).", "Its runs, timed or not, include those on the perfect crystal, and the semilocal search for the defect's structures."]}}